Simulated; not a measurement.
{"formula": "Pd3Ag2Au6", "space_group": "C2/m", "property": "plasma frequency and Fermi velocity", "method": {"name": "r²SCAN", "program": "The DFT code and BoltzTraP2 26.3.1", "known_error": "In our tests on 28 metals, its plasma frequencies missed the measured ones by 13% in the median and were mostly too high, most of all in the magnets Fe and FeSn, at 1.7 and 2.6 times the measured."}, "notes": ["BoltzTraP2 interpolated the bands from 6620 irreducible k-points. The sums over the Fermi surface are at 300 K, without spin–orbit coupling. The plasma frequency is Drude's, unscreened. All electrons are taken to have one mean free path λ, which isn't calculated. Correlations that make electrons heavier are left out."], "values": {"plasma_frequency_eV": 5.74, "rms_fermi_velocity_1e5_m_per_s": 9.43, "resistivity_times_mean_free_path_1e-16_ohm_m2": 14.6, "lowest_plasma_frequency_eV": 5.04, "highest_plasma_frequency_eV": 6.76, "resistivity_times_mean_free_path_along_best_axis_1e-16_ohm_m2": 11.0, "resistivity_times_mean_free_path_along_worst_axis_1e-16_ohm_m2": 17.8}, "structure": {"cell": {"a": 9.035, "b": 4.08, "c": 10.31, "beta": 105.06}, "sites": [["Pd", "2a", 0, 0, 0], ["Pd", "4i", 0.0916, 0, 0.6349], ["Ag", "4i", 0.1807, 0, 0.2736], ["Au", "4i", 0.2725, 0, 0.9078], ["Au", "4i", 0.365, 0, 0.5447], ["Au", "4i", 0.454, 0, 0.1826]], "relaxed_in": "r²SCAN", "starting_structure": "a calculated one from the Alexandria database"}, "ground_state": {"method": "r²SCAN", "program": "dft", "energy_above_hull_meV_per_atom": 0, "magnetic_order": "none"}, "notes_on_the_results": {"notes": ["The plasma frequency is 6.76 eV at 3° from the normal to the bc plane, 5.27 along b and 5.04 at 3° from c, with a root mean square of 5.74. On their own k-mesh, these sums have 0.24 states per eV and atom at the Fermi level.", "The resistivity times λ is 11.0 × 10⁻¹⁶ Ω m² normal to the bc plane, 17.3 along b and 17.8 along c, with a harmonic mean of 14.6."]}, "run_times": {"this_property": ["r²SCAN single point with band energies, 18 runs (11 atoms, 288 k-points): from 18 s (bands at 128 k-points) to 37 s (bands at 827 k-points) on 16 vCPUs (AMD EPYC), summing to 9.5 min.", "BoltzTraP2, band interpolation and Boltzmann transport, 4 runs (11 atoms, 5 bands): from 11 s (128 irreducible k-points) to 32 s (2,350 irreducible k-points) on 4 vCPUs (AMD EPYC), summing to 69 s.", "BoltzTraP2, band interpolation and Boltzmann transport (11 atoms, 5 bands, 6,620 irreducible k-points): 2.6 min on 32 vCPUs (AMD EPYC).", "Together these used 4.0 vCPU-hours."]}}